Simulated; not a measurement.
{"formula": "Cu2CdSiS4", "space_group": "Pmn2_1", "property": "the gap and the moments in a hybrid functional", "method": {"name": "a hybrid functional, starting from the crystal as relaxed in r²SCAN", "program": "dft", "settings": {"hybrid": "B3LYP"}, "run_in": "B3LYP", "as_run": ["The DFT code calculated the crystal as relaxed in r²SCAN, with no atom moved, in B3LYP, which has 20% exact exchange at every range, with parameters fitted to molecules."], "in_general": "Bands and any moments are made self-consistent in the hybrid from the ground state's magnetic order, with atoms held and without spin–orbit coupling. The less a crystal screens, the more exact exchange it needs. In our tests against 125 nonmagnetic solids' measured gaps, HSE06 was mostly nearer where PBE0 gave under 5 eV, which averaged 0.5 too wide. PBE0 was nearer above. Beyond 6.5 eV both fell short. The DFT code gives the levels and the moments, and our own scripts find the band edges among them."}, "notes": ["The DFT code calculated the crystal as relaxed in r²SCAN, with no atom moved, in B3LYP, which has 20% exact exchange at every range, with parameters fitted to molecules."], "values": {"band_gap_by_B3LYP_in_eV": 2.64}, "structure": {"cell": {"a": 7.611, "b": 6.44, "c": 6.239}, "sites": [["Cu", "4b", 0.2484, 0.1752, 0], ["Cd", "2a", 0, 0.3468, 0.4969], ["Si", "2a", 0, 0.6809, 0.9934], ["S", "2a", 0, 0.359, 0.9042], ["S", "2a", 0, 0.7086, 0.3361], ["S", "4b", 0.2238, 0.8405, 0.8653]], "relaxed_in": "r²SCAN", "starting_structure": "a calculated one from the Materials Project"}, "notes_on_the_results": {"notes": ["Band gap (B3LYP): 2.64 eV, direct, at Γ. r²SCAN's own gap is 1.44 eV, and direct."]}, "run_times": {"this_calculation": ["B3LYP single point with band energies (16 atoms, 54 k-points, bands at 4 k-points): 43 s on 16 vCPUs (AMD EPYC)."]}}